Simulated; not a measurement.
{"property": "binding of a point defect to a dislocation", "host": "Ge", "host_structure": "diamond-cubic", "dislocation": "Lomer edge dislocation", "burgers_vector": "1/2⟨110⟩, 4.02 Å long", "line": "⟨110⟩", "glide_plane": "{001}", "form": "5/7 ring (rings as seen along the line)", "defect": "interstitial F", "series": ["Interstitials at the Lomer edge dislocation in Ge, by defect", "Interstitial F at the dislocations of Ge, by dislocation", "Interstitial F at the Lomer edge dislocation in diamond-cubic elements, by host"], "definition": "The defect's energy in the perfect crystal less that at its best place found at the core, each over the same cell without it, so that a positive value means attraction. The defect is defined by the atoms added and removed, and may take any shape. The main value has the Fermi level 12% of the way up each method's own gap, which is about as near to the middle as the clean cores stay neutral in HSE06, and on each side the charge that HSE06 makes stable there, among those found. The cores' own bands keep their filling.", "cell": "A periodic cell of 560 atoms, 16.1 Å long along the line, has two straight dislocations of opposite sign. Each lies 20 Å from the nearest other, and the cell was strained to cancel its mean stress, except along the line. One dislocation takes the defect.", "method": "Plane-wave PAW DFT in our DFT code, at 0 K, with no vibrations or spin–orbit coupling. Every run has a cutoff of 330 eV (the middle of its fade, and below the program's default for many elements), with our DFT code's larger frozen core for Ge, and Gaussian smearing of 0.01 eV. r²SCAN relaxed the structures, at its own lattice. The values in HSE06 and a dielectric-dependent r²SCAN hybrid (5.6% exact exchange, which is 1/ε∞ in r²SCAN) are single points on those. Each supercell's energy follows our DFT code's search for lower electronic states, magnetic ones included. The reference is a perfect supercell of 576 atoms with the same length along the line. Forces are under 0.02 eV/Å, at the k-point (¼, ¼, ¼). Charged cells have Kumagai and Oba's correction, with r²SCAN's static permittivity (a mean of 17.7), and the two cells are aligned by the potential at the atoms farthest from the cores. A charge counts only where our own test finds its carriers bound to the defect, and not spread through the cell or along a core. A carrier that only a hybrid's own relaxation would trap is missed.", "search": "At the core the learned potential PET-MAD made 96 relaxations, from unlike hollows and other places and from random leaps. At each charge of the main search another learned potential relaxed 76 starts. DFT relaxed 11 structures: the lowest of those, and at other charges its own lowest. The perfect crystal was searched likewise, with 9 in DFT.", "known_errors": "This kind of calculation missed its small check against measurements. In Si, r²SCAN binds neutral O 44% and neutral B 90% more strongly than measured, and neutral Au 53% more weakly, though measurements average over sites. A weaker check of sites, mostly against images of nitride alloys, passed with 9 of 10: in eight cases in GaN, AlN and diamond (four from one experiment) r²SCAN puts the solute on the observed side of the core, as its size alone would, and in GaN it picks the dislocation that gathers more Al, but not the one that gathers more Mg. Binding energies in other hosts, and the charge levels, are unchecked. In 15 repeats, a cell with 1.8 times the atoms changed r²SCAN's binding by 0.025 eV (3%) on average, and by up to 0.08 eV (20%) for a charged dopant in GaAs. In 5, a longer line changed it by 0.016 eV (1%) on average. In 29 random cases, two searches from different seeds, one twice as wide and neither with exchanges of atoms, gave main values within 0.05 eV in 25. For a vacancy and an interstitial in SiC they differed by 0.6 and 0.7 eV (19 and 66%). In 6 cases the energy at some charge differed by over 0.1 eV, so the other charges and the levels are less sure. On 67 bindings in 14 semiconductors, r²SCAN in VASP differed by 0.024 eV (2%) on average, and at most by 0.18 eV (43%), for Cu in InP. That leaves out five in which VASP ended in another spin state, and those in which it gave no value. In 58 tests of r²SCAN, PBEsol and RPBE on small cells, these settings gave forces within 0.5% of those at 600 eV with the default cores.", "doubts": ["Some of these results are doubtful; see the notes after them."], "charge": {"at_the_core": 1, "in_the_perfect_crystal": 1}, "binding_energy_eV": {"r²SCAN": 1.11, "HSE06": 1.15, "dielectric-dependent r²SCAN hybrid": 1.13}, "agreement": "All find attraction. They span 0.04 eV, or 4% of their mean size.", "by_charge": {"+3": {"r²SCAN at the core": "leaves holes in a band", "r²SCAN in the perfect crystal": "leaves holes in a band"}, "+1": {"r²SCAN at the core": "2 Ge at 1.97–2.01 Å, 0.0 μB", "r²SCAN in the perfect crystal": "2 Ge at 1.90 Å, 0.0 μB, and metastable, as freeing carriers to a band gains 0.15 eV"}, "0": {"r²SCAN at the core": "leaves holes in a band", "r²SCAN in the perfect crystal": "leaves holes in a band"}, "−1": {"r²SCAN at the core": "1 Ge at 1.94 Å, 0.0 μB", "r²SCAN in the perfect crystal": "10 Ge at 2.42–2.87 Å, 0.0 μB", "binding_eV": {"r²SCAN": 0.92, "HSE06": 0.92}}, "−3": {"r²SCAN at the core": "leaves electrons in a band", "r²SCAN in the perfect crystal": "not calculated"}}, "charge_levels": {"about": "Transitions between the charges that count, in eV above the perfect crystal's valence edge, so with no shallow, hydrogen-like ones. HSE06 has only the charges that r²SCAN makes stable in or near its gap, at the core or in the crystal. The core's are given only within the window in which the clean core stays neutral, as judged by the clean array's bands and by opening a bond to trap two carriers.", "HSE06": {"crystal's_gap": 0.77, "in_the_perfect_crystal": {"+1/−1": 0.14}, "window": [0.05, 0.14], "at_the_core": "none found", "binding_eV_with_the_Fermi_level_at_the_window's_ends": [1.15, 1.15]}}, "by_place": {"about": "r²SCAN's binding at each unlike place that it relaxed, with the charge −1 there and in the perfect crystal. It leaves out 2 where the defect didn't hold that charge or the other dislocation changed, which may be lower. ", "columns": ["x from the core's middle (Å)", "y", "the clean site's volume (% over the crystal's)", "nearest atoms", "binding (eV)"], "rows": [[0.0, -1.4, 13.1, "1 Ge at 1.94 Å", 0.92], [0.4, -0.2, 8.5, "1 Ge at 2.01 Å", 0.7]]}, "structures_in_r²SCAN": {"about": "Of the main states. Atoms are given in Å from the guest, with z along the line, and at the core y normal to {001}. The crystal's nearest neighbours are 2.46 Å apart. An interstitial's clean site is the six nearest atoms of the clean cell. A Löwdin charge depends on its basis, and suits only a comparison of the two places.", "clean_core": {"period_ang": 4.02, "in_8.03_ang_of_line": {"rings_of_3_4_5_or_7_atoms": {"5": 4, "7": 4}, "atoms_without_their_four_usual_neighbours": {}}, "shortest_and_longest_bonds_ang": {"Ge–Ge": [2.37, 2.69]}, "least_and_greatest_bond_angle_deg": [97, 129]}, "at_the_core": {"ang_from_the_core's_middle": 2.2, "side": "away from the extra half-plane (stretched)", "clean_site's_Voronoi_volume_percent_over_the_crystal's": 10.9, "electron's_potential_energy_at_the_clean_site_over_the_far_atoms'_eV": -0.17, "nearest_atoms": "2 Ge at 1.97–2.01 Å", "host_atoms_that_moved_over_0.3_bonds": 0, "Lowdin_charge_e": -0.45, "moment_added_to_the_cell_muB": 0.0, "charge_correction_eV": 0.04, "atoms": ["F 0.00 0.00 0.00", "Ge 1.52 -1.25 -0.01", "Ge -1.91 0.62 0.00", "Ge -1.89 1.85 2.11", "Ge -1.89 1.85 -2.11", "Ge 1.09 -2.57 2.07", "Ge 1.09 -2.57 -2.08", "Ge 3.58 0.31 -0.01", "Ge -3.46 -1.26 0.00", "Ge -0.24 3.61 2.00", "Ge -0.24 3.61 -2.00", "Ge 1.04 -0.94 4.01", "Ge 1.04 -0.94 -4.02", "Ge -1.38 0.31 4.02", "Ge -1.38 0.31 -4.02"]}, "in_the_perfect_crystal": {"nearest_atoms": "2 Ge at 1.90 Å", "host_atoms_that_moved_over_0.3_bonds": 0, "Lowdin_charge_e": -0.44, "moment_added_to_the_cell_muB": 0.0, "charge_correction_eV": 0.04, "atoms": ["F 0.00 0.00 0.00", "Ge -0.26 -1.87 -0.23", "Ge -0.26 1.87 -0.24", "Ge 0.94 -2.23 1.85", "Ge 2.15 2.22 -0.25", "Ge -1.48 2.19 1.84", "Ge 0.93 -2.16 -2.33", "Ge -2.68 -2.14 -0.25", "Ge -1.47 2.12 -2.33", "Ge 3.18 1.24 1.76", "Ge 3.19 -1.24 1.74", "Ge -0.26 1.23 3.76", "Ge -0.28 -1.24 3.76", "Ge 3.21 -1.23 -2.23", "Ge 3.19 1.24 -2.26", "Ge -3.74 -1.23 1.78", "Ge -3.75 1.24 1.75"]}}, "notes_on_the_results": {"doubts": ["In r²SCAN the clean cell would itself take up charge at that Fermi level, so the neutral line isn't the true reference there.", "Our DFT code warned of gap_may_close in HSE06 and the dielectric-dependent r²SCAN hybrid.", "So whatever happens over about 5 Å from a core may owe more to the cell than to a lone dislocation."]}, "run_times": ["r²SCAN relaxation of the host alone in the dipole's cell, with a search for lower electronic states, in our DFT code (560 atoms): 370 s on 32 vCPUs (AMD EPYC).", "a search of a defect's sites and shapes, with the learned potential PET-MAD, 2 runs (560 to 576 atoms): 408 to 459 s each on 16 vCPUs (AMD EPYC).", "r²SCAN relaxation of the defect in the dipole's cell, with a search for lower electronic states, in our DFT code, 11 runs (561 atoms): 29 to 76 s each on one H100.", "relaxations with a learned potential, and not DFT, 10 runs (561 to 577 atoms): 4 to 19 s each on one shared H100.", "HSE06 single point of the defect in the dipole's cell, with a search for lower electronic states, in our DFT code, 2 runs (561 atoms): 50 s each on one H100.", "HSE06 single point of the host alone in the dipole's cell, with a search for lower electronic states, in our DFT code (560 atoms): 45 s on one H200.", "r²SCAN relaxation of carriers that the clean core traps, in the dipole's cell, with a search for lower electronic states, in our DFT code, 2 runs (560 atoms): 383 to 656 s each on 32 vCPUs (AMD EPYC).", "dielectric-dependent r²SCAN hybrid single point of the defect in the dipole's cell, with a search for lower electronic states, in our DFT code (561 atoms): 63 s on one H100.", "dielectric-dependent r²SCAN hybrid single point of the host alone in the dipole's cell, with a search for lower electronic states, in our DFT code (560 atoms): 55 s on one H200.", "r²SCAN relaxation of the host alone in the perfect supercell, with a search for lower electronic states, in our DFT code (576 atoms): 359 s on 32 vCPUs (AMD EPYC).", "r²SCAN relaxation of the defect in the perfect supercell, with a search for lower electronic states, in our DFT code, 9 runs (577 atoms): 547 to 1,699 s each on 32 vCPUs (AMD EPYC, Intel Xeon).", "HSE06 single point of the defect in the perfect supercell, with a search for lower electronic states, in our DFT code, 2 runs (577 atoms): 55 s each on one H200.", "HSE06 single point of the host alone in the perfect supercell, with a search for lower electronic states, in our DFT code (576 atoms): 46 s on one H200.", "dielectric-dependent r²SCAN hybrid single point of the defect in the perfect supercell, with a search for lower electronic states, in our DFT code (577 atoms): 64 s on one H100.", "dielectric-dependent r²SCAN hybrid single point of the host alone in the perfect supercell, with a search for lower electronic states, in our DFT code (576 atoms): 62 s on one H200."]}